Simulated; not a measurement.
{"formula": "Sr2PaS4", "space_group": "Pbam", "property": "magnetic ordering temperature, exchange couplings and magnons", "method": {"name": "r²SCAN+rVV10 fit to collinear orders' energies, with a classical Monte Carlo", "program": "The DFT code and UppASD 6.0.2", "known_error": "Our tests had too few crystals with such spins to give its error."}, "notes": ["These values belong to the calculated collinear order, which may well not be the real one, and another order would have others.", "The couplings are from the energies of collinear orders, with the relaxed crystal held. 13 runs were made, in cells of up to 28 atoms. The k-meshes have 24 to 60 points.", "The Curie–Weiss temperature is much rougher than an ordering temperature, and can have the wrong sign where couplings compete.", "With the same couplings, quantum spins S would have mean-field and Curie–Weiss temperatures (S + 1)/S times as large as these classical ones.", "The remaining notes are on the crystal's structure and ground state.", "Few compounds of Pa have been made, so a missing competing phase is likelier than usual.", "A partly filled 5f shell has several states in r²SCAN, and a calculation can end in one that is up to 0.1 eV per atom above the lowest, with another gap and another ranking of the magnetic orders.", "r²SCAN puts the filled 5f levels of protactinium too high and the empty ones too low, so the real gap may be much wider than r²SCAN's.", "With spin–orbit coupling a gap in r²SCAN+rVV10 is usually too narrow, so it needn't be nearer the real one than the gap without.", "r²SCAN+rVV10 can choose the wrong magnetic order, or give one to a crystal that really has none."], "caution": "Some of these results are doubtful; see the notes after them.", "structure": {"cell": {"a": 7.357, "b": 12.117, "c": 4.23}, "sites": [["Sr", "4g", 0.0842, 0.3165, 0], ["Pa", "2b", 0, 0, 0.5], ["S", "4g", 0.2339, 0.0476, 0], ["S", "4h", 0.1347, 0.7938, 0.5]], "relaxed_in": "r²SCAN+rVV10", "starting_structure": "a calculated one from the Alexandria database"}, "values": {"neel_temperature_K": null}, "ground_state": {"method": "r²SCAN+rVV10", "program": "dft", "energy_above_hull_meV_per_atom": 19, "magnetic_order": "antiferromagnetic", "kind_of_order_is_decided_in_this_method": false}, "notes_on_the_results": {"notes": ["Those differ slightly, which adds to the error of any difference between the runs, and can by itself fail a check.", "Because of the f moments of Pa, none of the figures below is given as a value.", "They are fitted to E = −Σ J e·e over pairs of unit vectors, so a positive J favours parallel spins. There are 5 couplings, out to 8.5 Å, which take in those of longer bonds. The fit has no separate term for one bond within that reach, at 8.46 Å, so its coupling is either missing or taken in by others. The model lacks a coupling between spins two steps apart along a row of neighbours, at 8.5 Å, which no order in a merely doubled cell can show. The fit misses the energies by 0.05 meV per spin, where those energies span 1.7 meV per spin. So large a misfit could hide weak couplings that matter, so the results are rough. The spins are Pa 1.0 μB, by the orders' net moments. Spin–orbit coupling is left out, and the functional describes the f moments of Pa badly, so what follows may be far from the truth.", "The chief couplings in meV, each with the first atom's number of such neighbours and how their spins lie: Pa–Pa −0.21 (2 at 4.23 Å, opposed), +0.36 (4 at 7.09 Å, parallel), −0.06 (2 at 7.36 Å, parallel), −0.03 (8 at 8.25 Å, opposed), +0.04 (4 at 8.49 Å, opposed).", "All of one atom's couplings add up to: Pa +1.89 meV. In such a sum each counts as positive where it favours this order. In the model, parallel spins lie 0.55 meV per spin above this order, with the structure held.", "In the model this order is stable against every small turn, so no spiral, canting or other order lies lower. But the coupling that the model lacks, two steps along a row, can turn such an order into a spiral, and usually lowers the ordering temperature. So a spiral isn't ruled out for the crystal.", "In a classical Monte Carlo (UppASD) it orders at 5.1 K, against 7.3 K in mean field. The Curie–Weiss temperature is +3.0 K for these classical spins.", "Magnons, by UppASD's linear spin-wave theory without anisotropy: their band is 6.9 meV wide, and long waves travel at 1.8 km/s in the fastest direction and 0.70 in the slowest.", "The remaining notes are on the crystal's structure and ground state.", "The ground state's moments on protactinium are the spins alone, without the orbital moments that spin–orbit coupling brings. The real moments on protactinium, and their order, may be quite different, or they may vanish.", "The magnetic order is undecided, since the lowest states are too close to rank with confidence.", "The gap depends on the order: in r²SCAN+rVV10 and on the same k-points, another state, with a net moment of 1.0 μB per formula unit, has a gap that is 0.18 eV narrower."]}, "run_times": {"this_property": ["r²SCAN+rVV10 single point, 7 runs (spin-polarised): from 31 s (14 atoms, 60 k-points) to 2.5 min (28 atoms, 24 k-points) on 16 vCPUs (Intel Xeon), summing to 9.5 min.", "r²SCAN+rVV10 single point, 6 runs (28 atoms, 24 k-points, spin-polarised): 26 to 43 s each on 16 vCPUs (Intel Xeon), summing to 3.3 min.", "UppASD, classical Heisenberg Monte Carlo temperature scan with the model's ground state and spin waves (4 spins and 40 couplings per cell, supercells of some thousands of spins): 18 s on 16 vCPUs (AMD EPYC).", "Together these used 3.5 vCPU-hours."]}}